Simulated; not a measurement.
{"formula": "Li3CuCl6", "space_group": "Cmc2_1", "property": "Bader charges", "method": {"name": "r²SCAN, with Bader's analysis of the density", "program": "our DFT code", "known_error": "In our tests on over 100 crystals, our DFT code's and VASP's mean charges of an element differed by 0.01 e in the median, and by about 0.3 e at most, in perchlorates, where our DFT code's match a calculation with all the electrons."}, "notes": ["Sites are numbered by element in the order of the structure's list, and are given only where an element's atoms differ by 0.05 e or more.", "A Bader charge is not an oxidation state: in a salt it's usually smaller, and in an alloy it also counts how the atoms share the space.", "Our own script averages the atoms' charges, and gives any maximum of the density on a bond between two like atoms of a non-metal or metalloid to those atoms."], "caution": "The crystal's structure or ground state is in some doubt; see the notes after the results.", "values": {"mean_charges_e": {"Li": 0.91, "Cu": 1.03, "Cl": -0.63}, "charges_of_unlike_sites_e": {"Cl1": -0.5, "Cl2": -0.53, "Cl3": -0.88, "Cl4": -0.49}, "mean_basin_volumes_Å3": {"Li": 3.8, "Cu": 13.4, "Cl": 32.0}}, "structure": {"cell": {"a": 10.168, "b": 13.722, "c": 6.746}, "sites": [["Li", "4a", 0, 0.0118, 0], ["Li", "8b", 0.2464, 0.1094, 0.4442], ["Cu", "4a", 0, 0.2805, 0.6471], ["Cl", "4a", 0, 0.1829, 0.3942], ["Cl", "4a", 0, 0.3711, 0.913], ["Cl", "8b", 0.1717, 0.0261, 0.7439], ["Cl", "8b", 0.2116, 0.2842, 0.6386]], "relaxed_in": "r²SCAN", "starting_structure": "a calculated one from the Alexandria database"}, "ground_state": {"method": "r²SCAN", "program": "our DFT code", "energy_above_hull_meV_per_atom": 96, "magnetic_order": "none"}, "notes_on_the_results": {"notes": ["The basins leave out 8% of the cell, where the density is under 0.001 electrons per bohr³.", "The remaining notes are on the crystal's structure and ground state.", "In r²SCAN, a gap as narrow as this crystal's is often half the real one, or less."]}, "run_times": {"this_property": ["Our DFT code, r²SCAN single point with Bader charges (20 atoms, 90 k-points): 24 s on 4 vCPUs (AMD EPYC)."]}}